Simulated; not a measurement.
{"formula": "AgGaS2", "space_group": "I-42d", "property": "phonon-limited carrier mobility", "of": {"carriers": "holes"}, "method": {"name": "Iterated Boltzmann equation with all phonons and electron–phonon matrix elements in PBEsol at the structure given, dipoles and quadrupoles included, on bands that our own script fitted to HSE06's, with spin–orbit coupling in the bands but not in the permittivities", "program": "ABINIT 10.8.3, and our DFT code for HSE06's bands", "known_error": "It leaves out defects, dopants and two-phonon scattering, and in our tests on ten mobilities it gave 0.7 to 3.2 times the measured value, and typically 1.7 times."}, "notes": ["The conductivity mass is the harmonic mean over three axes.", "Values without an axis are means over directions.", "The acoustic phonons' share is that of the resistivity's mean over directions, on the coarser mesh of wavevectors.", "The remaining notes are on the crystal's structure and ground state.", "r²SCAN puts Cu's and Ag's filled d levels too high, so such a compound's gap is typically 0.6 to 1.1 eV too narrow, and can close."], "caution": "Some of these results are doubtful; see the notes after them.", "values": {"drift_mobility_300K_cm2_per_V_s": 37, "drift_mobility_by_axis_300K_cm2_per_V_s": {"a": 29, "c": 53}, "weighted_mobility_300K_cm2_per_V_s": 42, "diffusion_coefficient_300K_cm2_per_s": 0.96, "momentum_relaxation_time_300K_fs": 21, "acoustic_branches_share_of_resistance_to_nearest_5_percent": 5, "conductivity_mass_300K_in_electron_masses": 1.0, "conductivity_mass_by_axis_300K_in_electron_masses": {"a": 1.3, "c": 0.71}, "density_of_states_mass_of_all_valleys_300K_in_electron_masses": 1.1, "effective_density_of_states_300K_1e19_per_cm3": 2.8, "modelled_seebeck_coefficient_at_1e18_per_cm3_300K_microvolt_per_K": 470, "modelled_highest_power_factor_300K_microwatt_per_cm_K2": 6.0, "electronic_permittivity": 6.0, "static_permittivity": 9.0, "highest_phonon_energy_meV": 48}, "structure": {"cell": {"a": 5.756, "c": 10.392}, "sites": [["Ag", "4a", 0, 0, 0], ["Ga", "4b", 0, 0, 0.5], ["S", "8d", 0.2893, 0.25, 0.125]], "relaxed_in": "r²SCAN", "starting_structure": "a calculated one from the Materials Project"}, "measured": ["The measured static permittivity is 8.41, a mean over directions (quoted by Petousis et al., Scientific Data, 2017).", "The measured electronic permittivity is 5.7, a mean over directions (quoted by Ghosh et al., arXiv:2401.16805, 2024).", "A static permittivity can change greatly with temperature where a phonon is soft."], "ground_state": {"method": "r²SCAN", "program": "our DFT code", "energy_above_hull_meV_per_atom": 0, "magnetic_order": "none"}, "notes_on_the_results": {"notes": ["The power factor isn't converged with the carriers' mesh of wavevectors.", "The holes lie in one valley at Γ. The band's next maximum is 0.23 eV further from the gap, in four valleys near k = (0.58, 0, 0) in the cell's reciprocal vectors. The valleys' places and number are PBEsol's.", "The permittivities are PBEsol's, with its gap widened by 1.29 eV, as much as HSE06 widens it between PBEsol's edges. 1/ε∞ − 1/ε₀, together with the polar phonons' energy, sets how strongly those of long wavelength scatter. At shorter wavelengths the scattering keeps more of PBEsol's own screening.", "The Seebeck coefficient and the power factor are from a model with these carriers alone, in which the conductivity is a power of the energy, fitted to the Boltzmann equation's solution. The power factor is the highest within the doping that the model covers, at about 4 × 10¹⁹ per cm³. The model leaves out scattering by dopants, screening by their carriers, and phonon drag. In our tests on 19 samples of seven crystals, within the doping that it covers, it gave 0.3 to 1.4 times the measured Seebeck coefficients, and typically 0.8 times. It gave 1.2 to 6 times four measured power factors. With a third as many wavevectors the power factor is 34% higher, so it isn't converged and is probably too high.", "With PBEsol's own bands (conductivity mass 0.92 mₑ) and electronic permittivity (7.3), the mobility would be about 1.3 times as high. With a third as many wavevectors for the carriers, the mobility is 6% higher. That is for the mean. The coarser mesh gives 29 in the basal plane and 60 along c.", "The remaining notes are on the crystal's structure and ground state.", "The crystal's relaxation began in space group Cc with 8 atoms in the primitive cell, and ended within 0.03 Å of the higher symmetry of space group I-42d."]}, "run_times": {"this_property": ["ABINIT, PBEsol search for band valleys with its ground state (8 atoms, bands with spin–orbit coupling): 58 min on 32 vCPUs (AMD EPYC).", "ABINIT, PBEsol DFPT electron–phonon coupling with its ground state and iterative Boltzmann mobilities (8 atoms, 3×3×3 q-mesh, k-meshes up to 20×20×20 near the band edge, bands with spin–orbit coupling): 4.6 h on 60 vCPUs (Intel Xeon)."]}}